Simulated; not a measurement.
{"material": "amorphous SiO₂/largely crystalline HfO₂ with an oxide layer of 75% Ca and 25% W", "family": "dipole layers between amorphous silica and largely crystalline hafnia", "design": {"dopant": "W", "codopant": "Ca", "share": 75}, "added_cations_1e14_per_cm2": {"Ca": 5.44, "W": 1.81}, "method": "Learned potentials made this structure. NEP89 quenched the two films, and PET-MAD relaxed them, and then, with every mass set to 25 u, melted the middle of the stack at 5000 K, held it at 3200 K for 4.5 ps, cooled it to 1400 K in 9 ps and then to 100 K, and relaxed it. r²SCAN at 500 eV (PAW, Γ point, dipole correction) then relaxed it for up to 12 steps, towards 0.12 eV/Å. Atoms tagged 0 stayed where the potentials put them, and those tagged 2 moved as one body. The undoped stacks' and crystalline oxides' values were calculated beforehand in the DFT code, with the same PAW files. A threshold shift is the vacuum step of a blank, which is the same stack with a layer of HfO₂, less this stack's.", "check_against_measurements": "This method missed its check: for six elements, differences between mean shifts were 0.32 V off, where 0.25 was allowed and predicting no change gives 0.44. That supports a large change's direction, and not its size. The other quantities are unchecked. No measured shift was compared for Ca. No measured shift was compared for W.", "limits": "There is no silicon channel, gate metal or fixed charge, and the layer was put at the interface by hand. The potentials have no explicit long-range electrostatics. PET-MAD's energies favour large dipoles more than r²SCAN's do, so it probably exaggerates differences between layers. The slab's free faces can set its gap. The melt's height is fixed by an assumed volume for each oxide, which the added thickness mostly repeats.", "note": "This is one small glass. Its step scatters from glass to glass by 0.6 to 1.2 V, depending on the layer, so only the mean of many is a prediction. A state's shares are as the DFT code divides it among the atoms, and another division would give other shares.", "zero_of_the_shifts": "The blank only adds HfO₂ to HfO₂, which should shift nothing, yet its vacuum step lies 0.26 ± 0.05 V from that of the stack with no layer, for an unknown cause. So the zero of these shifts is unsure by about that much, and those from the blank were mostly more negative than the measured ones.", "threshold_shift_of_all_cells_V": {"mean": -0.67, "standard_error": 0.084, "cells": 128, "mean_from_the_stack_with_no_layer": -0.406}, "r2SCAN": {"vacuum_step_hafnia_less_silica_eV": -2.165, "slab_gap_eV": 2.741, "highest_filled_state_shares": {"O": 0.94, "Si": 0.04, "Hf": 0.0, "Ca": 0.02, "W": 0.0}, "lowest_empty_state_shares": {"O": 0.39, "Si": 0.01, "Hf": 0.1, "Ca": 0.02, "W": 0.48}, "threshold_shift_V": 0.557, "largest_force_left_eV_per_angstrom": 0.157, "dopants": {"Ca": {"effective_coordination_number": 4.78, "oxygen_bond_angstrom": 2.334, "share_of_its_oxygens_on_Si": 0.54, "share_of_its_oxygens_on_Hf": 0.46}, "W": {"effective_coordination_number": 5.01, "oxygen_bond_angstrom": 1.87, "share_of_its_oxygens_on_Si": 0.27, "share_of_its_oxygens_on_Hf": 0.45}}, "Si_O_Si_bridges": 40, "oxygens_on_one_Si": 15, "O_O_bonds": 0}, "structure_from_the_learned_potentials": {"cell_angstrom": [10.5, 10.5, 29.0], "elements": "O O O Si O Si O Si O O O Si Si O Si O Si O O Si O O O Si Si O O O Si Si O Si O Si O Si O Si O Si O O Si O Si O O O O Si O O O O O O O O O O Si O Si O Si O O O O O Si O Hf Hf O Hf O O O O O O Hf O Hf Hf O Hf O Hf O O O O O Hf Hf Hf O O Hf O Hf O O O O Hf Hf O O O Hf O O O Hf O O Hf O O O Hf O O O O O O Hf O Hf O O O Hf O O Hf O O Hf O Ca Ca O O W Ca Ca O O O O Ca Ca O O O O O O W", "tags": "11101001101000111110100100000011100101010110010010110101001111001000111022211212212212111122111211121212112121212212112221222121211121221212122111111111111111111111", "positions_angstrom": [[2.781, 6.035, 10.097], [3.597, 2.489, 12.283], [4.599, 0.228, 9.836], [3.048, 6.274, 8.521], [5.576, 6.227, 10.238], [3.704, 4.766, 6.055], [3.866, 1.414, 7.566], [3.764, 3.519, 11.094], [7.852, 7.494, 15.83], [5.513, 8.206, 5.441], [7.265, 5.36, 12.102], [8.765, 9.824, 6.373], [5.03, 0.634, 8.383], [2.208, 0.648, 5.617], [3.277, 0.592, 15.112], [3.875, 5.011, 12.024], [5.707, 7.492, 9.006], [8.531, 7.618, 11.35], [8.429, 1.713, 9.951], [8.962, 6.721, 6.565], [6.425, 5.364, 15.064], [8.94, 5.704, 7.844], [10.147, 10.12, 5.529], [6.521, 6.976, 15.055], [7.987, 1.631, 8.36], [7.657, 6.452, 5.594], [0.04, 3.918, 9.002], [5.44, 9.821, 7.491], [5.764, 9.775, 5.884], [8.961, 4.293, 8.641], [6.796, 7.478, 13.456], [8.013, 6.764, 12.623], [0.685, 1.35, 9.31], [3.611, 1.467, 5.965], [2.461, 5.691, 5.452], [9.36, 7.554, 15.2], [8.666, 0.412, 7.563], [8.109, 1.16, 11.419], [1.766, 6.825, 7.699], [0.603, 10.176, 9.208], [6.324, 6.992, 7.638], [7.806, 4.552, 9.769], [3.917, 6.422, 11.207], [6.371, 1.542, 8.433], [6.106, 6.777, 6.033], [7.645, 10.104, 11.335], [8.414, 3.063, 7.711], [5.112, 5.533, 5.629], [1.507, 9.531, 10.309], [1.471, 6.856, 6.09], [6.851, 8.462, 9.588], [9.53, 9.484, 9.586], [4.819, 0.511, 5.289], [4.082, 7.818, 11.883], [8.879, 8.308, 6.97], [5.413, 3.701, 10.654], [3.632, 4.993, 7.676], [3.628, 3.132, 5.643], [5.218, 7.813, 15.418], [0.576, 3.01, 11.484], [8.237, 8.913, 10.38], [9.209, 6.696, 13.754], [1.202, 9.896, 6.035], [1.726, 8.403, 5.556], [6.554, 4.868, 10.695], [1.096, 9.805, 7.64], [4.09, 7.516, 8.719], [7.354, 10.024, 5.557], [7.037, 1.949, 12.408], [2.632, 3.291, 9.928], [0.957, 2.863, 9.957], [10.402, 6.494, 5.823], [3.998, 9.188, 23.277], [9.254, 9.184, 23.289], [5.144, 0.436, 23.711], [0.167, 1.982, 19.396], [1.439, 3.64, 20.056], [0.218, 2.184, 21.893], [9.642, 1.486, 15.003], [5.47, 5.687, 21.892], [5.14, 3.938, 23.706], [3.791, 7.146, 19.29], [3.994, 5.685, 23.277], [8.0, 2.184, 21.706], [6.568, 4.104, 16.69], [1.335, 0.436, 22.175], [6.787, 4.236, 20.048], [2.838, 9.051, 19.487], [4.571, 0.246, 16.042], [2.135, 5.517, 19.51], [0.221, 9.185, 21.894], [7.995, 5.687, 21.706], [9.238, 3.47, 19.603], [4.028, 0.036, 18.934], [1.606, 0.556, 19.995], [1.33, 7.434, 22.171], [0.169, 7.655, 18.133], [7.474, 2.269, 19.548], [6.669, 7.169, 20.068], [2.704, 0.44, 23.65], [5.589, 0.642, 17.716], [10.397, 7.43, 23.704], [5.326, 5.792, 19.529], [5.14, 7.436, 23.708], [1.988, 8.519, 17.765], [3.178, 2.22, 14.878], [7.958, 0.436, 23.668], [10.481, 0.141, 16.305], [3.995, 2.185, 23.279], [9.062, 7.569, 19.399], [2.743, 5.682, 21.688], [5.319, 2.232, 19.076], [1.331, 3.934, 22.172], [2.749, 9.196, 21.689], [7.218, 2.177, 17.54], [5.475, 9.188, 21.898], [8.616, 5.518, 19.576], [0.107, 5.632, 18.806], [2.7, 3.937, 23.645], [9.252, 2.181, 23.289], [0.215, 5.682, 21.889], [6.723, 0.406, 20.118], [7.955, 7.436, 23.662], [6.586, 3.936, 22.188], [10.397, 3.932, 23.707], [9.092, 0.79, 19.652], [2.748, 2.183, 21.688], [6.883, 9.685, 17.881], [2.701, 7.438, 23.64], [0.014, 1.845, 17.486], [8.144, 9.473, 19.372], [1.837, 0.198, 15.766], [9.249, 5.682, 23.288], [7.294, 2.999, 14.876], [7.954, 3.935, 23.662], [8.004, 9.193, 21.707], [3.452, 2.308, 19.61], [10.401, 0.433, 23.709], [1.369, 7.484, 20.041], [6.59, 0.437, 22.192], [1.254, 3.608, 15.493], [5.474, 2.186, 21.898], [6.585, 7.437, 22.189], [5.474, 5.57, 17.618], [5.381, 9.301, 13.752], [10.216, 4.378, 16.921], [7.172, 0.151, 14.557], [4.825, 3.184, 16.39], [2.903, 3.713, 16.248], [1.3, 2.316, 13.338], [3.694, 6.916, 16.698], [10.305, 6.761, 16.298], [9.903, 9.063, 15.102], [2.393, 5.158, 17.53], [2.691, 2.579, 17.818], [3.27, 10.006, 11.335], [4.975, 3.613, 13.843], [3.537, 5.051, 15.219], [9.798, 9.48, 17.883], [8.121, 5.004, 17.707], [3.87, 4.336, 19.788], [3.446, 10.385, 13.679], [9.289, 1.233, 12.566], [8.055, 1.566, 14.085]]}, "structure_after_r2SCAN": {"cell_angstrom": [10.5, 10.5, 29.0], "elements": "O O O Si O Si O Si O O O Si Si O Si O Si O O Si O O O Si Si O O O Si Si O Si O Si O Si O Si O Si O O Si O Si O O O O Si O O O O O O O O O O Si O Si O Si O O O O O Si O Hf Hf O Hf O O O O O O Hf O Hf Hf O Hf O Hf O O O O O Hf Hf Hf O O Hf O Hf O O O O Hf Hf O O O Hf O O O Hf O O Hf O O O Hf O O O O O O Hf O Hf O O O Hf O O Hf O O Hf O Ca Ca O O W Ca Ca O O O O Ca Ca O O O O O O W", "tags": "11101001101000111110100100000011100101010110010010110101001111001000111022211212212212111122111211121212112121212212112221222121211121221212122111111111111111111111", "positions_angstrom": [[2.739, 5.97, 10.071], [3.516, 2.178, 12.097], [4.602, 0.222, 9.83], [3.048, 6.274, 8.521], [5.496, 6.042, 10.163], [3.704, 4.766, 6.055], [3.866, 1.414, 7.566], [3.706, 3.26, 10.952], [7.627, 6.686, 15.809], [5.513, 8.206, 5.441], [7.117, 5.062, 11.996], [8.765, 9.824, 6.373], [5.03, 0.634, 8.383], [2.208, 0.648, 5.617], [2.996, -0.035, 14.995], [3.822, 4.734, 11.918], [5.688, 7.39, 9.024], [8.406, 7.45, 11.424], [8.386, 1.671, 9.977], [8.962, 6.721, 6.565], [6.095, 4.693, 14.931], [8.94, 5.704, 7.844], [10.147, 10.12, 5.529], [6.278, 6.307, 14.988], [7.987, 1.631, 8.36], [7.657, 6.452, 5.594], [0.04, 3.918, 9.002], [5.44, 9.821, 7.491], [5.764, 9.775, 5.884], [8.961, 4.293, 8.641], [6.646, 7.008, 13.482], [7.871, 6.416, 12.561], [0.534, 1.301, 9.243], [3.611, 1.467, 5.965], [2.461, 5.691, 5.452], [9.132, 6.788, 15.164], [8.666, 0.412, 7.563], [8.092, 1.061, 11.426], [1.766, 6.825, 7.699], [0.537, 10.129, 9.192], [6.324, 6.992, 7.638], [7.74, 4.499, 9.687], [3.896, 6.19, 11.19], [6.371, 1.542, 8.433], [6.106, 6.777, 6.033], [7.651, 10.0, 11.341], [8.414, 3.063, 7.711], [5.112, 5.533, 5.629], [1.448, 9.568, 10.334], [1.471, 6.856, 6.09], [6.795, 8.34, 9.673], [9.488, 9.331, 9.593], [4.819, 0.511, 5.289], [4.108, 7.553, 11.92], [8.879, 8.308, 6.97], [5.324, 3.476, 10.46], [3.632, 4.993, 7.676], [3.628, 3.132, 5.643], [4.965, 7.117, 15.384], [0.531, 2.905, 11.431], [8.207, 8.77, 10.428], [9.041, 6.104, 13.656], [1.202, 9.896, 6.035], [1.726, 8.403, 5.556], [6.439, 4.65, 10.573], [1.096, 9.805, 7.64], [4.09, 7.516, 8.719], [7.354, 10.024, 5.557], [7.037, 1.781, 12.49], [2.556, 3.163, 9.807], [0.896, 2.785, 9.902], [10.402, 6.494, 5.823], [3.578, 8.365, 23.178], [8.835, 8.36, 23.19], [4.725, -0.388, 23.612], [-0.27, 1.168, 19.347], [1.049, 2.813, 19.95], [-0.201, 1.36, 21.793], [9.497, 0.561, 14.941], [5.05, 4.864, 21.793], [4.721, 3.114, 23.607], [3.375, 6.364, 19.201], [3.574, 4.861, 23.177], [7.581, 1.36, 21.607], [6.231, 3.407, 16.589], [0.916, -0.388, 22.075], [6.364, 3.429, 19.957], [2.413, 8.276, 19.39], [4.298, -0.399, 15.921], [1.733, 4.705, 19.402], [-0.198, 8.361, 21.795], [7.576, 4.863, 21.606], [8.82, 2.653, 19.528], [3.627, -0.803, 18.793], [1.191, -0.272, 19.896], [0.911, 6.61, 22.071], [-0.232, 6.837, 18.076], [7.048, 1.47, 19.455], [6.246, 6.388, 19.99], [2.285, -0.384, 23.551], [5.24, -0.186, 17.662], [9.978, 6.606, 23.605], [4.918, 5.017, 19.422], [4.72, 6.612, 23.608], [1.528, 7.813, 17.672], [2.799, 1.576, 14.748], [7.539, -0.388, 23.568], [10.305, -0.698, 16.301], [3.575, 1.361, 23.18], [8.671, 6.74, 19.349], [2.324, 4.858, 21.588], [4.902, 1.422, 18.997], [0.912, 3.11, 22.073], [2.33, 8.372, 21.59], [6.792, 1.399, 17.459], [5.056, 8.365, 21.798], [8.25, 4.702, 19.521], [-0.28, 4.786, 18.702], [2.281, 3.113, 23.546], [8.833, 1.357, 23.19], [-0.204, 4.859, 21.79], [6.292, -0.414, 19.992], [7.536, 6.612, 23.563], [6.166, 3.112, 22.089], [9.978, 3.109, 23.608], [8.662, -0.018, 19.563], [2.328, 1.359, 21.589], [6.505, 8.83, 17.769], [2.282, 6.614, 23.54], [-0.302, 1.04, 17.439], [7.75, 8.638, 19.267], [1.643, -0.565, 15.707], [8.83, 4.858, 23.189], [7.712, 2.619, 15.157], [7.535, 3.111, 23.563], [7.585, 8.369, 21.607], [3.04, 1.537, 19.48], [9.982, -0.391, 23.61], [0.955, 6.668, 19.935], [6.17, -0.387, 22.092], [0.88, 2.93, 15.39], [5.055, 1.362, 21.799], [6.165, 6.613, 22.09], [5.097, 4.838, 17.518], [5.158, 8.756, 13.839], [9.712, 3.517, 16.754], [6.85, -0.104, 14.468], [4.506, 2.583, 16.103], [2.537, 3.039, 16.11], [1.023, 1.804, 13.145], [3.344, 6.221, 16.58], [10.032, 5.929, 16.23], [9.682, 8.289, 15.115], [2.086, 4.428, 17.447], [2.413, 1.858, 17.639], [3.324, 9.784, 11.246], [4.604, 3.233, 13.747], [3.087, 4.44, 15.09], [9.409, 8.665, 17.853], [7.715, 4.279, 17.678], [3.474, 3.538, 19.691], [3.246, 9.846, 13.547], [9.282, 1.075, 12.573], [7.991, 1.161, 14.119]]}, "run_times": ["melt and quench of 2 cells with the learned potential PET-MAD, 64 runs (164 atoms): 2,000 to 4,723 s each on 4 vCPUs (AMD EPYC, Intel Xeon).", "r²SCAN relaxation, 128 runs (164 atoms): 108 to 701 s each on 16 vCPUs (AMD EPYC, Intel Xeon).", "HSE06 single point, 4 runs (164 atoms): 412 to 460 s each on 16 vCPUs (AMD EPYC)."]}